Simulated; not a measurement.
{"formula": "Zr12AgZn3", "space_group": "P4/mmm", "property": "relaxed structure and formation energy", "method": {"name": "r²SCAN", "program": "dft", "known_error": "On alloys and other crystals with few anions or none in our tests, it missed measured formation enthalpies by 0.05 eV per atom and volumes by 1.5% on average. Its competing phases and elements may have used any of our builds. Put on one zero, their energies agreed within 0.13 meV per atom in nine of ten, but about one magnetic run in fifty ended in another state."}, "notes": ["A learned potential took the relaxation's first steps, and DFT finished it. No distortion of lower symmetry was looked for, except any that an order of spins or orbitals brings, so the crystal may be unstable against one.", "The hull is built from a list of measured and predicted phases of these elements, in the same method. Most of those were relaxed by a learned potential and then loosely by DFT, which in a few left the potential's cell as it was.", "In our tests the cohesive energies of 22 transition metals missed by 0.4 eV per atom on average, and a compound carries its elements' errors in proportion.", "The states at the Fermi level are averaged over about 0.1 eV.", "A label such as Zr1 counts that element's sites, in the structure's order.", "The formation energy is relative to ω-Zr (lower in r²SCAN than its usual form), fcc Ag and hcp Zn.", "Our list of phases has no other structure of this formula, so none was compared."], "values": {"formation_energy_eV_per_atom": -0.079, "energy_above_hull_meV_per_atom": 60, "cohesive_energy_eV_per_atom": 4.8, "band_gap_eV": 0.0, "states_at_fermi_level_per_eV_per_atom": 0.83, "unenhanced_sommerfeld_coefficient_mJ_per_K2_per_mol_of_atoms": 1.97, "density_g_per_cm3": 7.03, "volume_Å3_per_atom": 20.66, "magnetic_order": "none", "dimensions_of_bonding": 3, "is_polar": false, "nearest_neighbours_Å": {"Zr–Zn": 3.06, "Zr–Zr": 3.06, "Zr–Ag": 3.08}, "neighbours": {"Zr1": "4 Ag at 3.08 Å and 8 Zr at 3.12 Å [cuboctahedron]", "Zr2, Zr3 and Zr5": "8 Zr at 3.06 to 3.08 Å and 4 Zn at 3.07 to 3.08 Å [cuboctahedron]", "Zr4": "8 Zr (2 at 3.06, 4 at 3.08 and 2 at 3.12 Å), 2 Zn at 3.06 Å and 2 Ag at 3.12 Å [cuboctahedron]", "Ag": "12 Zr (4 at 3.08 and 8 at 3.12 Å) [cuboctahedron]", "Zn1 and Zn2": "12 Zr at 3.06 to 3.08 Å [cuboctahedron]"}, "lowest_mixture_of_other_formulas": [{"formula": "Zr", "share_of_atoms": 0.438}, {"formula": "ZrZn", "space_group": "Pm-3m", "share_of_atoms": 0.375, "formation_energy_eV_per_atom": -0.322, "structure_is_from": "the Materials Project"}, {"formula": "Zr2Ag", "space_group": "I4/mmm", "share_of_atoms": 0.188, "formation_energy_eV_per_atom": -0.097, "structure_is_from": "the Materials Project"}], "energy_above_that_mixture_meV_per_atom": 60}, "structure": {"cell": {"a": 4.353, "c": 17.449}, "sites": [["Zr", "1a", 0, 0, 0], ["Zr", "1b", 0, 0, 0.5], ["Zr", "2g", 0, 0, 0.2514], ["Zr", "4i", 0, 0.5, 0.1285], ["Zr", "4i", 0, 0.5, 0.3761], ["Ag", "1c", 0.5, 0.5, 0], ["Zn", "1d", 0.5, 0.5, 0.5], ["Zn", "2h", 0.5, 0.5, 0.2516]], "relaxed_in": "r²SCAN", "before_relaxation": {"source": "a calculated one from the Alexandria database", "space_group": "P4/mmm", "cell": {"a": 4.362, "c": 17.554}, "sites": [["Zr", "1a", 0, 0, 0], ["Zr", "1b", 0, 0, 0.5], ["Zr", "2g", 0, 0, 0.2516], ["Zr", "4i", 0, 0.5, 0.1285], ["Zr", "4i", 0, 0.5, 0.3762], ["Ag", "1c", 0.5, 0.5, 0], ["Zn", "1d", 0.5, 0.5, 0.5], ["Zn", "2h", 0.5, 0.5, 0.252]]}}, "notes_on_the_results": {"notes": ["No lower state came from starting with parallel or opposed spins. The first, coarse run had moments, which died in the relaxation."]}, "run_times": {"relaxation_and_ground_state": ["The learned potential PET-MAD, first guess at the structure, which DFT may not use (16 atoms): 11 s on 4 vCPUs (AMD EPYC).", "r²SCAN single point, 17 runs (16 atoms): from 13 s (98 k-points, light settings) to 42 s (98 k-points, spin-polarised, light settings) on 4 vCPUs (AMD EPYC), summing to 7.7 min.", "r²SCAN single point, 4 runs: from 17 s (16 atoms, 98 k-points, spin-polarised, light settings) to 25 s (32 atoms, 49 k-points, spin-polarised, light settings) on 16 vCPUs (AMD EPYC), summing to 85 s.", "r²SCAN relaxation, 2 runs (16 atoms, 144 k-points, spin-polarised, 4 steps): 26 to 27 s each on 16 vCPUs (AMD EPYC).", "r²SCAN single point with band energies (16 atoms, 243 k-points, bands at 100 k-points): 20 s on 16 vCPUs (AMD EPYC).", "Together these used 74 vCPU-minutes."]}}